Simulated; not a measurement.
{"formula": "FeGe2", "space_group": "I4/mcm", "property": "pair of antisites", "of": {"defect": "Fe and Ge on each other's sites", "charge": 0}, "method": {"name": "r²SCAN supercell, relaxed in a fixed cell", "program": "dft", "known_error": "It wasn't checked against measurement; in seven tests a larger cell changed it by up to 0.34 eV, and may change it by more where the two atoms aren't neighbours or leave their sites."}, "notes": ["Two nearby atoms of unlike elements, from among Fe and Ge, were exchanged in an antiferromagnetic supercell of 48 atoms that repeats every 9.7 Å, and all atoms were relaxed in the fixed cell.", "The remaining notes are on the crystal's structure and ground state.", "r²SCAN puts the magnetic metals Cr, Fe and Co too low in energy beside many of their compounds, so one that has been made can seem unstable, most of all where that element is among its competing phases.", "r²SCAN can give a metal moments that are too large, or that the real one lacks, and can choose the wrong order."], "values": {"energy_to_exchange_two_nearby_atoms_eV": 2.84}, "structure": {"cell": {"a": 5.911, "c": 4.918}, "sites": [["Fe", "4a", 0, 0, 0.25], ["Ge", "8h", 0.1546, 0.6546, 0]], "relaxed_in": "r²SCAN", "starting_structure": "a calculated one from the Materials Project"}, "ground_state": {"method": "r²SCAN", "program": "dft", "energy_above_hull_meV_per_atom": 130, "magnetic_order": "antiferromagnetic"}, "notes_on_the_results": {"notes": ["The pair is Fe–Ge (2.55 Å), whose exchange takes 2.84 eV.", "The mean distance to the atoms that were nearest to each site goes from 2.53 to 2.64 Å with Ge on Fe's site (3 Fe and 7 Ge, which end at 2.39 to 2.79 Å) and from 2.56 to 2.55 Å with Fe on Ge's site (2 Ge and 3 Fe, which end at 2.44 to 2.68 Å).", "The exchanged atoms' moments: Fe +3.1 μB, against −2.1 on its own site. Each is counted in a sphere whose size follows the atom's shortest bond, so part of a change can come from that. It has a net moment of 6.14 μB.", "A learned potential (PET-OMat) gave DFT its first guess, and found no other low minimum by pushing the atoms around this pair, leaving aside any in which it goes back."]}, "run_times": {"this_property": ["The learned potential PET-OMat, relaxations of a supercell with an antisite pair (48 atoms, 1 defect position): 26 s on 16 vCPUs (AMD EPYC).", "r²SCAN relaxation in a fixed cell, 3 runs (48 atoms, 3×3×3 k-mesh, spin-polarised): from 2.3 min (4 steps) to 4.8 min (5 steps) on 16 vCPUs (AMD EPYC), summing to 9.4 min.", "r²SCAN single point, 3 runs (spin-polarised): from 17 s (12 atoms, 864 k-points) to 13 min (48 atoms, 6×6×6 k-mesh) on 16 vCPUs (AMD EPYC), summing to 16 min.", "r²SCAN single point (12 atoms, 108 k-points, spin-polarised): 14 s on 4 vCPUs (AMD EPYC).", "Together these used 6.8 vCPU-hours.", "Its runs, timed or not, include those on the perfect crystal."]}}